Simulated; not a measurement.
{"title": "Selective deposition: binding and first reactions of HfCp(NMe₂)₃ [(cyclopentadienyl)tris(dimethylamido)hafnium] on Ru(0001), with a quarter layer of O in hcp hollows (2×2)", "notation": "A star marks what is bound to the surface. Cp is cyclopentadienyl and NMe₂ is dimethylamido.", "series": [{"series": "Selective deposition: HfCp(NMe₂)₃ [(cyclopentadienyl)tris(dimethylamido)hafnium] on each surface", "what_changes": "the surface"}, {"series": "Selective deposition: each precursor on Ru(0001), with a quarter layer of O in hcp hollows (2×2)", "what_changes": "the precursor"}], "method": {"slab": "The slab was cut from the bulk crystal, with 4 atomic layers. The lowest 2 are held at the bulk's places. For this record DFT relaxed all but the 32 held atoms of the slab's 68 (Ru₆₄O₄), in a periodic cell of 10.79 by 10.79 Å at 120° (1.01 nm²) that is 30 Å high.", "dft": "Plane-wave PAW DFT, with a cutoff of 540 eV (around which the plane waves fade out), a 3×3 mesh of k-points shifted from Γ by 0.5 and 0.5 of a step, Gaussian smearing of 0.2 eV and a dipole correction. Each gas is one molecule in a box, at the same cutoff. Structures were converged on r²SCAN+rVV10's own forces, to 0.03 eV/Å unless a doubt says otherwise, by our optimiser, in which a learned potential only chooses the next point. Each energy is then a single point with a search for lower electronic states, magnetic ones included. The values in optB88-vdW, rev-vdW-DF2 and RPBE are such single points on r²SCAN+rVV10's structures, and not those methods' own minima or saddles. RPBE has no dispersion term, so can put a state that dispersion binds, as it does a large adsorbed molecule, far too high.", "search_for_poses": "Poses of the whole molecule were proposed by the learned potential PET-MAD-S 1.6.0 and another learned potential, from 240 starts and by brief heating. DFT relaxed 7 of the lowest. The bound state is the lowest that stayed whole, of those and of the reactions' own starts, and a lower one may exist.", "search_for_reactions": "The sorts of reaction were chosen by rule, from the molecule's groups and the face's sites. Each was searched with the potential PET-MAD (PET-MAD-S 1.6, learned from r²SCAN without spin), with D3(BJ) added, from many docked starts at a few sites of each kind and from the lowest poses, by climbing from half-made bonds and by driving them. DFT followed the likeliest paths of the likeliest sorts, going by their tops and by how firmly their products are held. A product is its own path's, where one was joined, and a lower one may lie at another site. A saddle has a negative curvature in DFT, and was followed down on both sides. No barrier was searched for between the gas, the bound state and a path's own start. A lower path, or another reaction altogether, may exist.", "warnings": "The optimiser's points go through the program's interface for dynamics, which can warn of a trajectory's energy whenever the search jumps to an unrelated structure. A real change of electronic state at a given structure shows against its single point, and is then listed as a doubt.", "states": "All of these are r²SCAN+rVV10's, unless a key names another method. An atom's number is its place in the cell, and a bonded neighbour is any atom within about 1.3 times the sum of the covalent radii, which at a saddle can be a mere contact. Energies count from the surface before the step, with any arriving gas far away. An imaginary wavenumber is from DFT's curvature along a direction that the optimiser's model gave, so its size is a lower limit. Where a molecule has no bound empty level, its LUMO is a state of its box. A d band's centre is taken from 10 eV below the Fermi level to 5 eV above. The dipole is the whole cell's, and is positive where its positive end is on top. Lists of vibrations hold the other atoms still, and so can give a smaller imaginary one. Positions are those of the molecule and the atoms that hold it, with the vacuum along +z."}, "known_errors": ["This method's transition states missed our check against measurements: r²SCAN+rVV10 put 18 of 19, mostly of small molecules on silicon and metals, lower against the gas than experiments do, and was off by 0.38 eV on average (76% of their mean size, or 3.7 decades in a rate at 250 °C), and rev-vdW-DF2 by 0.30 eV (59%). A second check judged r²SCAN+rVV10's mean errors by pass marks that we fixed beforehand. Its measurements are mostly of small molecules, and its desorptions mostly of weakly bound ones, near 200 K. The 55 free-energy barriers to desorption from metals were 22% off, mostly too high, which passes, but is no better than guessing one value for all (rev-vdW-DF2 was 30% off, mostly too low, and misses). Without Au and Ag r²SCAN+rVV10's error is 32%, which would miss. The 31 on bare oxides and graphite were 18% off, which passes (rev-vdW-DF2 was 29% off, and misses). The 20 prefactors of desorption were 1.5 decades off, mostly too high, which only just passes, but is no better than guessing one value for all. The 16 free-energy barriers to a first reaction on metals were 26% off, mostly too low, which misses (rev-vdW-DF2 was 26% off, mostly too low, and misses). The 14 free-energy barriers to a layer's decomposition on metals were 51% off, mostly too high, which misses, and is no better than guessing one value for all (rev-vdW-DF2 was 50% off, and misses). The worst was four times too high, in a perfect layer that left its fragments no free site, and 3 more layers gave no value. The 10 chances that a precursor reacts at a collision were 4.2 decades off, too high in 8, which misses, and is no better than guessing one value for all (rev-vdW-DF2 was 4.0 decades off, too high in 8, and misses). About half of those references are our estimates from the dose that saturates a face, whereas the calculation is for its best site. The 12 chances that H₂ or CH₄ reacts at a collision with a metal were 1.6 decades off, too high in 12, which passes (rev-vdW-DF2 was 1.0 decades off, too high in 10, and passes). The 43 full layers' densities were 27% off, which misses. On metals the outcome was right for 42 of 43 molecules that react on heating, and 18 of 27 that leave whole, which misses. Another 5 of its slowest cases hadn't ended. No rate was checked for a precursor of Mo, Ru or Hf, on a native oxide, or for any precursor on a layer.", "In r²SCAN+rVV10, 39 bound states moved by 0.02 eV on average (1% of the binding), and by 0.2 eV at most. The tops of 34 fastest reactions moved by 0.11 eV (11% of the barrier): four were lower by 0.1 to 0.5 eV, and three were higher, the worst by 0.8 and 1.2 eV. Once a slower reaction's top fell by 0.5 eV, which made it the fastest. Both searches share their potentials and their rules for sites, so they can miss the same path.", "Outside the rates, energies are electronic ones, extrapolated to no smearing, with no zero-point, thermal or entropy terms and no spin–orbit coupling. They hold for this slab and coverage, and the slab's size wasn't varied for this case.", "The face is one ideal slab, without steps, defects or impurities other than any that its description names, and it carries one such molecule in each cell.", "These are calculated steps on ideal slabs, and no forecast of whether or where a film grows, even where the methods agree. A rule that we built on such steps called 22 of 50 published cases of selective deposition rightly (44%), where always saying “no selectivity” gets 25."], "doubts": ["Some of these results are doubtful; see the notes after them."], "binding": {"value": {"quantity": "adsorption energy, which is negative where it binds. With its sign turned it's the barrier to desorption, if none lies in the way of adsorption", "eV": {"r²SCAN+rVV10": -2.56, "optB88-vdW": -2.19, "rev-vdW-DF2": -2.0, "RPBE": 1.66}, "agreement": "The slab's 3 methods with dispersion agree on the sign, and span 0.56 eV, or 22% of r²SCAN+rVV10's value. RPBE, without dispersion, has the opposite sign to r²SCAN+rVV10."}, "relaxed_poses_above_the_lowest_in_r²SCAN+rVV10_eV": "0.00, 0.08, 0.44, 0.45, 0.47, 0.48, 0.54. These are the relaxations' own energies, before any search for a lower magnetic state.", "held_by": "1 bond between its Hf and the face's O, 1 bond between its Hf and the face's Ru and 2 bonds between its N and the face's Ru", "shortest_distances_Å": {"its Hf to the face's O": 2.15, "its Hf to the face's Ru": 2.88, "its N to the face's Ru": 2.24}, "its_most_stretched_bond": "Hf–N, by 22%", "states": {"the surface alone": {"bonded_neighbours_Å": {"Ru53": "O67 2.00, 9 Ru at 2.54 to 2.86", "O67": "Ru53 2.00, Ru58 2.00, Ru57 2.00"}, "bader_charges_e": {"Ru53": 0.24, "O67": -0.93}, "work_function_eV": 5.29, "d_band_centres_from_the_fermi_level_eV": {"Ru53": -1.88}, "dipole_e_Å": -0.09}, "the free molecule": {"bonded_neighbours_Å": {"Hf69": "N99 2.04, N81 2.04, N90 2.05, C73 2.51, C72 2.53, C74 2.54, C70 2.55, C71 2.56"}, "bader_charges_e": {"Hf69": 2.35}, "homo_lumo_gap_eV": {"r²SCAN+rVV10": 3.76}}, "the bound molecule": {"bonded_neighbours_Å": {"Ru53": "O67 2.03, 9 Ru at 2.53 to 2.83, Hf69 2.88", "O67": "Ru53 2.03, Ru58 2.13, Ru57 2.14, Hf69 2.15", "Hf69": "N81 2.09, N99 2.48, N90 2.48, O67 2.15, C71 2.50, C70 2.51, C72 2.59, C74 2.60, C73 2.65, Ru53 2.88"}, "bader_charges_e": {"Ru53": 0.04, "O67": -1.09, "Hf69": 2.32, "sum over the atoms from the gas": 0.31}, "work_function_eV": 3.94, "dipole_e_Å": 0.66}}, "vibrations": {"method": "r²SCAN+rVV10, harmonic, with imaginary wavenumbers written as negative", "moving_atoms": "C11H23HfN3O", "zero_point_energy_less_the_reactants_eV": 0.19, "wavenumbers_per_cm": [3305, 3303, 3231, 3217, 3179, 3147, 3131, 3130, 3116, 3082, 3082, 3043, 3028, 3008, 3008, 2978, 2962, 2958, 2955, 2951, 2949, 2943, 2932, 1505, 1504, 1501, 1497, 1495, 1486, 1485, 1483, 1472, 1470, 1468, 1464, 1458, 1450, 1445, 1439, 1436, 1419, 1411, 1410, 1407, 1396, 1279, 1245, 1212, 1206, 1165, 1152, 1147, 1142, 1120, 1107, 1107, 1099, 1099, 1096, 1089, 1076, 1050, 1041, 1039, 1019, 1015, 964, 930, 920, 902, 901, 862, 862, 819, 811, 792, 618, 614, 564, 524, 519, 493, 482, 479, 437, 430, 404, 394, 392, 381, 370, 343, 332, 326, 302, 290, 278, 264, 260, 251, 250, 232, 229, 227, 203, 193, 172, 168, 152, 130, 102, 97, 89, 75, 52, 49, 40]}, "positions_Å": "Ru53 9.35 10.08 12.29; Ru54 8.14 12.44 12.42; Ru56 10.79 7.85 12.42; Ru57 12.18 10.11 12.34; Ru58 10.80 12.51 12.34; O67 10.66 10.83 13.65; Hf69 9.34 10.07 15.17; C70 8.55 8.80 17.19; C71 7.83 10.03 17.17; C72 6.92 9.98 16.09; C73 7.07 8.74 15.45; C74 8.07 8.01 16.12; H75 9.31 8.51 17.89; H76 7.94 10.85 17.86; H77 6.20 10.72 15.82; H78 6.47 8.37 14.63; H79 8.36 7.01 15.88; C80 11.93 11.56 16.17; N81 10.70 10.86 16.54; C82 10.70 10.88 18.00; H83 11.93 12.58 16.58; H84 12.81 11.05 16.60; H85 12.07 11.63 15.10; H86 9.84 10.40 18.44; H87 11.60 10.38 18.39; H88 10.74 11.92 18.37; C89 7.23 12.82 15.28; N90 8.45 12.32 14.63; C91 9.49 13.23 15.15; H92 6.33 12.34 14.90; H93 7.28 12.68 16.37; H94 7.14 13.90 15.11; H95 9.54 13.15 16.24; H96 10.48 13.01 14.75; H97 9.25 14.28 14.91; C98 10.67 6.86 15.29; N99 10.84 8.17 14.64; C100 12.16 8.61 15.15; H101 10.58 6.98 16.37; H102 9.81 6.33 14.91; H103 11.56 6.24 15.10; H104 12.11 8.71 16.24; H105 12.46 9.58 14.75; H106 12.94 7.89 14.92"}, "reactions": [{"sort": "scission of one of its C–H bonds on the face's metal atoms", "equation": "HfCp(NMe₂)₃ → C₁₁H₂₂HfN₃* + H*, by C–H scission, on the face's metal atoms", "reacting_bonds": {"where_the_path's_search_began": "at a C bonded to two C, one H and one Hf, over one Ru atom", "bonds_to_break": ["C72–H77"], "pairs_that_the_search_drew_together": ["H77–Ru54", "C72–Ru54"]}, "outcome": "One saddle was found on the path. The product has a lower form, which a learned potential found and DFT relaxed, and the way to it wasn't calculated. The reaction energy is that form's.", "doubts": ["Some of these results are doubtful; see the notes after them."], "values": [{"quantity": "barrier, from the bound molecule to the highest saddle", "eV": {"r²SCAN+rVV10": 0.49, "optB88-vdW": 0.66, "rev-vdW-DF2": 0.52, "RPBE": 0.29}, "agreement": "The slab's 3 methods with dispersion span 0.17 eV, or 35% of r²SCAN+rVV10's value."}, {"quantity": "energy of the highest saddle, from the reactants apart", "eV": {"r²SCAN+rVV10": -2.08, "optB88-vdW": -1.53, "rev-vdW-DF2": -1.48, "RPBE": 1.95}, "agreement": "The slab's 3 methods with dispersion agree on the sign, and span 0.60 eV, or 29% of r²SCAN+rVV10's value. RPBE, without dispersion, has the opposite sign to r²SCAN+rVV10."}, {"quantity": "reaction energy with all the products on the surface, from the reactants apart", "eV": {"r²SCAN+rVV10": -2.53, "optB88-vdW": -1.97, "rev-vdW-DF2": -1.91, "RPBE": 1.53}, "agreement": "The slab's 3 methods with dispersion agree on the sign, and span 0.62 eV, or 25% of r²SCAN+rVV10's value. RPBE, without dispersion, has the opposite sign to r²SCAN+rVV10."}], "states": [{"state": "the path's start", "is": "a minimum", "energy_eV": -2.34, "lengths_Å": {"C72–H77": 1.1, "H77–Ru54": 2.18, "C72–Ru54": 2.92}, "bonded_neighbours_Å": {"Ru54": "9 Ru at 2.57 to 2.72", "C72": "H77 1.10, C73 1.41, C71 1.42, Hf69 2.56", "H77": "C72 1.10"}, "bader_charges_e": {"Ru54": -0.02, "C72": -0.22, "H77": 0.03, "sum over the atoms from the gas": 0.36}, "work_function_eV": 3.77, "dipole_e_Å": 0.75, "other_bonds_since_the_reactants": "Ru49–Hf69, Ru49–N90, Ru50–Hf69, Ru62–H105 and O65–Hf69 formed"}, {"state": "the saddle", "is": "a saddle", "energy_eV": -2.08, "lengths_Å": {"C72–H77": 1.47, "H77–Ru54": 1.72, "C72–Ru54": 2.18}, "imaginary_wavenumber_per_cm": 752, "bonded_neighbours_Å": {"Ru54": "H77 1.72, C72 2.18, 9 Ru at 2.63 to 2.75", "C72": "C71 1.43, C73 1.44, Ru54 2.18, Hf69 2.48", "H77": "Ru54 1.72"}, "bader_charges_e": {"Ru54": 0.12, "C72": -0.36, "H77": -0.01, "sum over the atoms from the gas": 0.13}, "work_function_eV": 3.75, "dipole_e_Å": 0.76, "other_bonds_since_the_reactants": "Ru49–Hf69, Ru49–N90, Ru62–H105 and O65–Hf69 formed"}, {"state": "the path's end", "is": "a minimum", "energy_eV": -2.3, "lengths_Å": {"C72–H77": 2.11, "H77–Ru54": 1.82, "C72–Ru54": 2.11}, "bonded_neighbours_Å": {"Ru54": "H77 1.82, C72 2.11, 9 Ru at 2.62 to 2.79", "C72": "C71 1.42, C73 1.43, Ru54 2.11, Hf69 2.45", "H77": "Ru54 1.82, Ru58 1.83, Ru59 1.84"}, "bader_charges_e": {"Ru54": 0.2, "C72": -0.34, "H77": -0.18, "sum over the atoms from the gas": -0.09}, "work_function_eV": 3.8, "dipole_e_Å": 0.74, "other_bonds_since_the_reactants": "Ru49–Hf69, Ru49–N90, Ru58–H77, Ru59–H77, Ru62–H105 and O65–Hf69 formed"}, {"state": "the settled product", "bonded_neighbours_Å": {"Ru54": "C72 2.10, 9 Ru at 2.60 to 2.75", "C72": "C71 1.43, C73 1.44, Ru54 2.10, Hf69 2.47", "H77": "Ru63 1.87, Ru58 1.90, Ru59 1.90"}, "bader_charges_e": {"Ru54": 0.16, "C72": -0.36, "H77": -0.24}, "work_function_eV": 3.8, "dipole_e_Å": 0.73}], "vibrations_at_its_top": {"method": "r²SCAN+rVV10, harmonic, with imaginary wavenumbers written as negative", "moving_atoms": "C11H23HfN3O", "zero_point_energy_less_the_reactants_eV": -0.16, "wavenumbers_per_cm": [3267, 3234, 3216, 3197, 3139, 3127, 3111, 3104, 3081, 3075, 3055, 2994, 2983, 2979, 2965, 2963, 2944, 2929, 2928, 2917, 2506, 2158, 1515, 1504, 1494, 1491, 1489, 1486, 1479, 1478, 1474, 1470, 1461, 1454, 1447, 1438, 1435, 1434, 1424, 1415, 1408, 1372, 1365, 1316, 1292, 1261, 1249, 1213, 1211, 1159, 1153, 1146, 1142, 1138, 1114, 1111, 1096, 1093, 1085, 1069, 1063, 1042, 1036, 1031, 1005, 967, 950, 922, 903, 876, 867, 861, 823, 797, 648, 637, 609, 561, 529, 526, 501, 462, 454, 431, 412, 382, 359, 351, 338, 318, 304, 288, 280, 274, 267, 261, 252, 241, 238, 232, 216, 210, 197, 187, 173, 152, 145, 134, 121, 103, 85, 74, 59, 55, 43, 28, -757]}, "positions_Å": {"the saddle": "Ru49 1.45 0.65 12.61; Ru54 2.66 3.10 12.40; Ru62 -2.70 3.12 12.27; Hf69 0.74 2.02 15.56; C70 2.88 2.78 16.81; C71 3.26 2.43 15.51; C72 2.62 3.29 14.57; C73 1.84 4.20 15.36; C74 1.99 3.87 16.73; H75 3.23 2.31 17.72; H76 3.98 1.68 15.24; H77 3.62 3.83 13.63; H78 1.21 4.99 14.99; H79 1.52 4.36 17.57; C80 -1.09 0.60 17.49; N81 0.29 1.01 17.31; C82 1.05 0.54 18.45; H83 -1.17 -0.49 17.65; H84 -1.55 1.10 18.36; H85 -1.71 0.84 16.62; H86 2.11 0.78 18.36; H87 0.68 0.98 19.39; H88 0.97 -0.55 18.56; C89 0.33 -0.92 14.91; N90 1.45 0.01 14.72; C91 2.63 -0.62 15.35; H92 -0.64 -0.45 14.75; H93 0.42 -1.84 14.26; H94 0.34 -1.35 15.92; H95 3.55 -0.18 14.99; H96 2.57 -0.48 16.44; H97 2.66 -1.69 15.15; C98 -1.22 4.54 16.21; N99 -1.07 3.20 15.68; C100 -2.29 2.77 15.13; H101 -2.12 4.62 16.83; H102 -0.37 4.84 16.81; H103 -1.34 5.28 15.39; H104 -2.31 1.72 14.84; H105 -2.56 3.39 14.16; H106 -3.17 2.99 15.75", "the settled product": "Ru49 1.45 0.66 12.61; Ru54 2.66 3.12 12.36; Ru58 5.39 3.16 12.37; Ru59 4.10 5.41 12.37; Ru62 -2.69 3.12 12.27; Ru63 6.68 5.41 12.36; Hf69 0.75 2.04 15.56; C70 2.94 2.80 16.69; C71 3.25 2.46 15.36; C72 2.55 3.31 14.45; C73 1.79 4.20 15.29; C74 2.03 3.89 16.65; H75 3.34 2.33 17.57; H76 3.94 1.70 15.07; H77 5.42 4.67 13.52; H78 1.13 4.98 14.95; H79 1.60 4.38 17.51; C80 -0.98 0.61 17.42; N81 0.35 1.20 17.40; C82 0.90 1.18 18.73; H83 -0.96 -0.42 17.82; H84 -1.66 1.21 18.04; H85 -1.42 0.55 16.43; H86 1.87 1.67 18.77; H87 0.23 1.70 19.44; H88 1.02 0.16 19.11; C89 0.34 -0.93 14.90; N90 1.44 0.01 14.75; C91 2.61 -0.61 15.41; H92 -0.63 -0.49 14.67; H93 0.48 -1.87 14.26; H94 0.30 -1.35 15.91; H95 3.54 -0.16 15.08; H96 2.51 -0.48 16.49; H97 2.67 -1.68 15.19; C98 -1.23 4.54 16.22; N99 -1.10 3.19 15.69; C100 -2.30 2.76 15.14; H101 -1.25 5.29 15.41; H102 -2.17 4.65 16.78; H103 -0.41 4.79 16.89; H104 -2.34 1.70 14.90; H105 -2.54 3.33 14.11; H106 -3.20 3.05 15.71"}, "notes_on_the_results": {"doubts": ["In the saddle the molecule comes within 2.8 Å of its periodic image, so the values are those of a crowded layer."]}}, {"sort": "scission of its Hf–NMe₂ bond", "equation": "HfCp(NMe₂)₃ → Hf(C₅H₅)(NMe₂)₂* + NMe₂*", "reacting_bonds": {"where_the_path's_search_began": "with the molecule's Hf brought to an O atom bonded to three Ru, and its N to a Ru atom bonded to one O and nine Ru", "bonds_to_break": ["Hf69–N90"], "pairs_that_the_search_drew_together": ["Hf69–O66", "N90–Ru63"]}, "outcome": "One saddle was found on the path. The product has a lower form, which a learned potential found and DFT relaxed, and the way to it wasn't calculated. The reaction energy is that form's.", "doubts": ["Some of these results are doubtful; see the notes after them."], "values": [{"quantity": "barrier, from the bound molecule to the highest saddle", "eV": {"r²SCAN+rVV10": 0.25, "optB88-vdW": 0.46, "rev-vdW-DF2": 0.38, "RPBE": 0.46}, "agreement": "The slab's 3 methods with dispersion span 0.21 eV, or 84% of r²SCAN+rVV10's value."}, {"quantity": "energy of the highest saddle, from the reactants apart", "eV": {"r²SCAN+rVV10": -2.31, "optB88-vdW": -1.74, "rev-vdW-DF2": -1.62, "RPBE": 2.12}, "agreement": "The slab's 3 methods with dispersion agree on the sign, and span 0.69 eV, or 30% of r²SCAN+rVV10's value. RPBE, without dispersion, has the opposite sign to r²SCAN+rVV10."}, {"quantity": "reaction energy with all the products on the surface, from the reactants apart", "eV": {"r²SCAN+rVV10": -2.95, "optB88-vdW": -2.54, "rev-vdW-DF2": -2.37, "RPBE": 0.99}, "agreement": "The slab's 3 methods with dispersion agree on the sign, and span 0.58 eV, or 20% of r²SCAN+rVV10's value. RPBE, without dispersion, has the opposite sign to r²SCAN+rVV10."}], "states": [{"state": "the saddle", "is": "a saddle", "energy_eV": -2.31, "lengths_Å": {"Hf69–N90": 2.63, "Hf69–O66": 2.07, "N90–Ru63": 2.24}, "imaginary_wavenumber_per_cm": 213, "bonded_neighbours_Å": {"Ru63": "O66 2.07, N90 2.24, 9 Ru at 2.49 to 2.98, Hf69 3.03", "O66": "Ru52 2.00, Ru63 2.07, Ru51 2.13, Hf69 2.07", "Hf69": "O66 2.07, N81 2.09, N99 2.26, N90 2.63, C71 2.53, C70 2.54, C72 2.54, C73 2.56, C74 2.57, Ru63 3.03, Ru51 3.05, Ru62 3.47", "N90": "C91 1.47, C89 1.48, Ru63 2.24, Hf69 2.63"}, "bader_charges_e": {"Ru63": 0.27, "O66": -1.11, "Hf69": 2.32, "N90": -1.12, "sum over the atoms from the gas": 0.34}, "work_function_eV": 3.51, "dipole_e_Å": 0.9, "other_bonds_since_the_reactants": "Ru51–Hf69, Ru51–N99 and Ru62–Hf69 formed"}, {"state": "the settled product", "bonded_neighbours_Å": {"Ru63": "O66 2.10, N90 2.11, 9 Ru at 2.53 to 2.86", "O66": "Hf69 2.02, Ru63 2.10, Ru52 2.11, Ru51 2.11", "Hf69": "O66 2.02, N81 2.06, N99 2.15, C71 2.50, C72 2.50, C70 2.52, C73 2.52, C74 2.54, Ru51 3.23", "N90": "C91 1.46, C89 1.46, Ru59 2.09, Ru63 2.11"}, "bader_charges_e": {"Ru63": 0.36, "O66": -1.16, "Hf69": 2.36, "N90": -1.02}, "work_function_eV": 3.38, "dipole_e_Å": 0.98}], "notes_on_the_results": {"doubts": ["In the saddle the molecule comes within 2.2 Å of its periodic image, so the values are those of a crowded layer."]}}, {"sort": "scission of its Hf–C₅H₅ bond", "equation": "HfCp(NMe₂)₃ → Hf(NMe₂)₃* + C₅H₅*", "outcome": "DFT joined no sound path from the reactants to the product. Nor did it find a saddle near the proposed top. The product has a lower form, which a learned potential found and DFT relaxed, and the way to it wasn't calculated. The reaction energy is that form's.", "doubts": ["Some of these results are doubtful; see the notes after them."], "values": [{"quantity": "barrier, from the bound molecule to the constrained top", "eV": {"r²SCAN+rVV10": 0.8, "optB88-vdW": 0.7, "rev-vdW-DF2": 0.71, "RPBE": 0.67}, "agreement": "The slab's 3 methods with dispersion span 0.10 eV, or 13% of r²SCAN+rVV10's value."}, {"quantity": "energy of the constrained top, from the reactants apart", "eV": {"r²SCAN+rVV10": -1.77, "optB88-vdW": -1.49, "rev-vdW-DF2": -1.29, "RPBE": 2.34}, "agreement": "The slab's 3 methods with dispersion agree on the sign, and span 0.48 eV, or 27% of r²SCAN+rVV10's value. RPBE, without dispersion, has the opposite sign to r²SCAN+rVV10."}, {"quantity": "reaction energy with all the products on the surface, from the reactants apart", "eV": {"r²SCAN+rVV10": -2.83, "optB88-vdW": -2.62, "rev-vdW-DF2": -2.48, "RPBE": 0.33}, "agreement": "The slab's 3 methods with dispersion agree on the sign, and span 0.35 eV, or 12% of r²SCAN+rVV10's value. RPBE, without dispersion, has the opposite sign to r²SCAN+rVV10."}], "states": [{"state": "the constrained top", "lengths_Å": {"Hf69–C70": 3.2, "Hf69–C71": 3.66, "Hf69–C72": 4.96, "Hf69–C73": 5.34, "Hf69–C74": 4.45, "C74–Ru52": 3.41}, "bonded_neighbours_Å": {"Ru52": "O66 2.02, 9 Ru at 2.54 to 2.87", "Hf69": "O67 1.96, N81 2.04, N90 2.30, N99 2.33, Ru53 2.66, Ru49 3.46", "C70": "H75 1.09, C71 1.39, C74 1.47", "C71": "H76 1.08, C70 1.39, C72 1.42", "C72": "H77 1.08, C73 1.39, C71 1.42", "C73": "H78 1.07, C72 1.39, C74 1.44", "C74": "H79 1.09, C73 1.44, C70 1.47, Ru64 2.31"}, "bader_charges_e": {"Ru52": 0.23, "Hf69": 2.37, "C70": -0.15, "C71": -0.04, "C72": -0.03, "C73": -0.08, "C74": -0.17}, "work_function_eV": 3.77, "dipole_e_Å": 0.75}, {"state": "the settled product", "bonded_neighbours_Å": {"Ru50": "C74 2.21, C73 2.34, 9 Ru at 2.58 to 2.82", "O65": "Hf69 2.03, Ru64 2.08, Ru61 2.23, Ru49 2.27", "Hf69": "N90 2.02, N99 2.03, N81 2.04, O65 2.03", "C70": "H75 1.08, C71 1.42, C74 1.46, Ru62 2.39", "C71": "H76 1.08, C70 1.42, C72 1.48, Ru62 2.28", "C72": "H77 1.08, C73 1.45, C71 1.48, Ru51 2.18", "C73": "H78 1.08, C74 1.41, C72 1.45, Ru50 2.34", "C74": "H79 1.08, C73 1.41, C70 1.46, Ru50 2.21"}, "bader_charges_e": {"Ru50": 0.11, "O65": -1.18, "Hf69": 2.44, "C70": -0.15, "C71": -0.12, "C72": -0.1, "C73": -0.13, "C74": -0.13}, "work_function_eV": 3.8, "dipole_e_Å": 0.74}], "notes_on_the_results": {"doubts": ["Its top is no saddle, but a structure on the way that stands in for one, so it's rough.", "In the surface after the step the molecule comes within 2.2 Å of its periodic image, so the values are those of a crowded layer."]}}], "other_sorts_that_were_searched": [{"sort": "scission of one of its C–H bonds at the face's O", "equation": "HfCp(NMe₂)₃ → C₁₁H₂₂HfN₃* + H*, by C–H scission, with the H going to the face's O", "outcome": "The potential ranked it behind those above, so DFT didn't follow it."}], "rates": {"about": "Rates are by transition-state theory, from each named method's energies on r²SCAN+rVV10's structures, with a value for each temperature. The spread is the range of the methods' logarithms. rev-vdW-DF2 and optB88-vdW are close kin, so their agreement shows little. Gases are ideal, with their translation, rigid rotation, symmetry number and spin. Calculated vibrations are r²SCAN+rVV10's harmonic ones, of the whole molecule and of the surface's light atoms that it engages. A small imaginary one counts as real, and any under 50 cm⁻¹ is raised to that. Estimated vibrations come from a rule of ours, which turns a gas's rigid motions into soft vibrations and is fitted to calculated ones, so their prefactors are only typical ones. On 919 calculated states, most of them outside that fit, it misses the free energy's thermal part by 12% on average (about 13-fold in a rate at 280 °C), and by far more with bulky ligands, so it's shifted to match a like calculated state where there is one. Every site is taken to cover 0.2 nm², to match the calculated one, to ignore its neighbours and to trap each molecule that strikes it while it's empty. Desorption follows from that by detailed balance. “At once” marks a constant over kT/h, about 10¹³ s⁻¹, where this theory fails and no spread is given. A reaction's rate is how fast an unreacted site is converted for good, if that were its only reaction. A product can fall back until its by-product leaves, or until a further step uses it up, which is assumed to take a second. Only the time that a site spends unreacted is counted, so a rate can exceed that step's. An H atom that splits off an arriving molecule on a metal is assumed not to return. The rate includes the wait for a molecule, so it can't exceed the collisions, and methods that all reach that limit may still differ on the barrier. Tunnelling, other conformers and a weakly bound molecule's free gliding are left out, so the spread isn't the whole error. These are single steps on an ideal face, and not rates of growth.", "celsius": [150, 250, 350, 450], "gas_pressure_Pa": 10, "log10_collisions_with_a_site_per_second": [4.1, 4.1, 4.0, 4.0], "the_whole_molecule": {"vibrations": "calculated", "entropy_of_adsorption_J_per_mol_K_at_250_C_and_1_bar": -304, "desorption": {"log10_prefactor_per_second_at_250_C": 23.8, "arrhenius_activation_energy_eV_at_250_C": {"r²SCAN+rVV10": 2.4, "rev-vdW-DF2": 1.83, "optB88-vdW": 2.03}, "log10_rate_constant_per_second": {"r²SCAN+rVV10": [-4.8, 0.7, 4.4, 7.0], "rev-vdW-DF2": [1.9, 6.1, 8.9, 11.0], "optB88-vdW": [-0.4, 4.2, 7.4, 9.6], "spread": [6.7, 5.4, 4.5, 4.0]}}, "log10_share_of_sites_taken_if_it_did_not_react": {"r²SCAN+rVV10": [0.0, 0.0, -0.5, -3.0], "rev-vdW-DF2": [0.0, -2.1, -4.9, -7.0], "optB88-vdW": [0.0, -0.4, -3.3, -5.6], "spread": [0.0, 2.1, 4.4, 4.0]}}, "reactions": [{"equation": "HfCp(NMe₂)₃ → C₁₁H₂₂HfN₃* + H*, by C–H scission, on the face's metal atoms", "note": "By r²SCAN+rVV10 at 150 °C its H could return within a second, so its rate holds only if that H is carried off.", "vibrations": "calculated and estimated", "over_its_transition_state_from_the_bound_molecule": {"log10_prefactor_per_second_at_250_C": 14.8, "arrhenius_activation_energy_eV_at_250_C": {"r²SCAN+rVV10": 0.22, "rev-vdW-DF2": 0.25, "optB88-vdW": 0.39}, "log10_rate_constant_per_second": {"r²SCAN+rVV10": [12.2, 12.7, 13.0, "at once"], "rev-vdW-DF2": [11.8, 12.3, 12.7, 13.0], "optB88-vdW": [10.1, 11.0, 11.6, 12.1], "spread": [2.1, 1.7, 1.4, null]}}, "log10_reverse_rate_constant_per_second": {"r²SCAN+rVV10": [9.8, 10.5, 11.0, 11.4], "rev-vdW-DF2": [10.0, 10.7, 11.1, 11.5], "optB88-vdW": [10.0, 10.7, 11.1, 11.5], "spread": [0.2, 0.2, 0.1, 0.1]}, "log10_chance_that_a_colliding_molecule_reacts_before_it_leaves": {"r²SCAN+rVV10": [0.0, 0.0, 0.0, 0.0], "rev-vdW-DF2": [0.0, 0.0, 0.0, 0.0], "optB88-vdW": [0.0, 0.0, 0.0, 0.0], "spread": [0.0, 0.0, 0.0, 0.0]}, "log10_rate_per_site_per_second_if_it_were_the_only_reaction": {"r²SCAN+rVV10": [4.1, 4.1, 4.0, 4.0], "rev-vdW-DF2": [4.1, 4.1, 4.0, 4.0], "optB88-vdW": [4.1, 4.1, 4.0, 4.0], "spread": [0.0, 0.0, 0.0, 0.0]}}, {"equation": "HfCp(NMe₂)₃ → Hf(C₅H₅)(NMe₂)₂* + NMe₂*", "note": "By r²SCAN+rVV10 at 450 °C its product mostly falls back, so its rate rests on the assumed further step, and would be higher if that is quicker.", "vibrations": "calculated", "over_its_transition_state_from_the_bound_molecule": {"log10_prefactor_per_second_at_250_C": 13.0, "log10_rate_constant_per_second": {"r²SCAN+rVV10": [10.5, 11.0, 11.3, 11.5], "rev-vdW-DF2": [9.0, 9.8, 10.3, 10.7], "optB88-vdW": [8.1, 9.0, 9.7, 10.1], "spread": [2.4, 2.0, 1.6, 1.4]}}, "log10_rate_per_site_per_second_if_it_were_the_only_reaction": {"r²SCAN+rVV10": [4.1, 4.1, 3.8, 1.2], "rev-vdW-DF2": [4.1, 3.1, -0.3, -2.8], "optB88-vdW": [4.1, 4.0, 1.0, -1.7], "spread": [0.0, 1.0, 4.1, 4.0]}}, {"equation": "HfCp(NMe₂)₃ → Hf(NMe₂)₃* + C₅H₅*", "note": "A constrained structure stands in for its transition state, so its rate is rough. By r²SCAN+rVV10 at 350 °C its product mostly falls back, so its rate rests on the assumed further step, and would be higher if that is quicker.", "vibrations": "calculated and estimated", "over_its_transition_state_from_the_bound_molecule": {"log10_prefactor_per_second_at_250_C": 13.0, "log10_rate_constant_per_second": {"r²SCAN+rVV10": [4.0, 5.8, 6.9, 7.8], "rev-vdW-DF2": [5.0, 6.6, 7.6, 8.3], "optB88-vdW": [5.2, 6.7, 7.7, 8.4], "spread": [1.2, 0.9, 0.8, 0.6]}}, "log10_rate_per_site_per_second_if_it_were_the_only_reaction": {"r²SCAN+rVV10": [3.7, 3.8, 3.2, 0.4], "rev-vdW-DF2": [4.1, 3.8, 0.6, -2.0], "optB88-vdW": [4.1, 4.1, 1.7, -1.1], "spread": [0.4, 0.3, 2.6, 2.4]}}]}, "notes_on_the_results": {"doubts": ["The bound molecule comes within 2.0 Å of its periodic image, so its energy includes that contact.", "The bound molecule has a bond far longer than in the gas (Hf–N, by 22%), so it's only loosely called whole."]}, "run_times": ["placing of the adsorbate's starts, by geometry alone: 6 s on 4 vCPUs (AMD EPYC).", "relaxations with a learned potential, and not DFT, 2 runs (106 atoms): 2 to 45 s each on one shared H100.", "anneals by molecular dynamics, and relaxations with a learned potential, and not DFT, 4 runs (106 atoms): 30 to 78 s each on one shared H100.", "search for poses with the learned potential PET-MAD-S 1.6.0 and D3 (106 atoms): 1,912 s on 16 vCPUs (AMD EPYC).", "r²SCAN+rVV10 relaxation, with the learned potential PET-MAD choosing the steps, 16 runs (68 to 106 atoms): 136 to 1,220 s each on 16 vCPUs (AMD EPYC, Intel Xeon).", "r²SCAN+rVV10 single point, with a search for lower electronic states, 17 runs (68 to 106 atoms): 844 to 5,776 s each on 16 vCPUs (AMD EPYC, Intel Xeon).", "r²SCAN+rVV10 relaxation of a molecule in the DFT code, with the learned potential PET-MAD choosing the steps (38 atoms): 79 s on 16 vCPUs (AMD EPYC).", "r²SCAN+rVV10 single point of a molecule in the DFT code, with a search for lower electronic states (38 atoms): 49 s on 16 vCPUs (AMD EPYC).", "search for the step's paths with the learned potential PET-MAD and D3(BJ), 4 runs (106 atoms): 2,853 to 9,288 s each on 16 vCPUs (AMD EPYC).", "r²SCAN+rVV10 search for saddles and their ends in the DFT code, with the learned potential PET-MAD choosing the steps, 3 runs (106 atoms): 3,194 to 20,340 s each on 32 vCPUs (AMD EPYC, Intel Xeon).", "rev-vdW-DF2 single point, with a search for lower electronic states, 7 runs (68 to 106 atoms): 469 to 1,763 s each on 16 vCPUs (AMD EPYC, Intel Xeon).", "optB88-vdW single point, with a search for lower electronic states, 7 runs (68 to 106 atoms): 354 to 1,446 s each on 16 vCPUs (AMD EPYC, Intel Xeon).", "RPBE single point, with a search for lower electronic states, 7 runs (68 to 106 atoms): 375 to 601 s each on 16 vCPUs (AMD EPYC).", "rev-vdW-DF2 single point of a molecule in the DFT code, with a search for lower electronic states (38 atoms): 27 s on 16 vCPUs (AMD EPYC).", "optB88-vdW single point of a molecule in the DFT code, with a search for lower electronic states (38 atoms): 33 s on 16 vCPUs (AMD EPYC).", "RPBE single point of a molecule in the DFT code, with a search for lower electronic states (38 atoms): 28 s on 16 vCPUs (AMD EPYC).", "rev-vdW-DF2 single points on 3 structures in the DFT code, with a search for lower electronic states, 2 runs (106 atoms): 1,360 to 1,537 s each on 16 vCPUs (AMD EPYC).", "optB88-vdW single points on 3 structures in the DFT code, with a search for lower electronic states, 2 runs (106 atoms): 1,209 to 2,399 s each on 16 vCPUs (AMD EPYC, Intel Xeon).", "RPBE single points on 3 structures in the DFT code, with a search for lower electronic states, 2 runs (106 atoms): 1,484 to 2,674 s each on 16 vCPUs (AMD EPYC).", "search for the lowest product with the learned potential PET-MAD and D3(BJ) (106 atoms): 730 s on 16 vCPUs (AMD EPYC).", "r²SCAN+rVV10 search near a path's top in the DFT code, with the learned potential PET-MAD choosing the steps (106 atoms): 1,665 s on 16 vCPUs (Intel Xeon).", "r²SCAN+rVV10 force constants by finite differences in the DFT code, 17 runs (38 to 106 atoms): 220 to 10,935 s each on 16 vCPUs (AMD EPYC, Intel Xeon)."]}